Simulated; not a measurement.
{"formula": "PrNiGa2", "space_group": "Cmmm", "property": "optical response and colour of a metal", "method": {"name": "r²SCAN", "program": "our DFT code", "known_error": "In our tests on 21 metals, its reflectance near 633 nm missed the measured one by 4 percentage points in the median, but by 19 to 28 in copper, TiN and AuAl₂, and in an earlier test by 38 in VN."}, "notes": ["The spectrum is that of independent particles, without local fields or spin–orbit coupling. The free electrons' damping isn't calculated, but taken as 0.1 eV. The transitions between bands are smeared by 0.1 eV, and their lifetimes, which would smooth peaks and dips, are left out.", "A reflectance is a flat surface's at normal incidence, and the colour is that of its mirror reflection in daylight. They and ε are means over polarisations. The film is free-standing and has that mean ε, and the sunlight is AM1.5G. The sphere is far smaller than the wavelength, and a value for a range is a mean over photon energy. The dip is the lowest clear local minimum from 390 to 750 nm, and its place is only rough.", "The 4f electrons of Pr are held in the core, so every transition from or to them is missing.", "The lowest plasmon is taken as the first energy at which ε₁ rises through zero with an ε₂ under 2, or under 5 if that zero is sharp. The strongest peak of energy loss can lie far higher. Over 8 eV ε₁ often grazes zero, so the plasmon can be many eV wide, and another zero could have counted. Its energy hasn't been tested against measurement.", "The remaining notes are on the crystal's structure and ground state.", "Pr is calculated as trivalent, with its 4f electrons held in the core, so their moment and levels are left out. Its PAW file is pslibrary's, regenerated with an added f projector that was set by agreement with VASP."], "caution": "The crystal's structure or ground state is in some doubt; see the notes after the results.", "structure": {"cell": {"a": 4.2, "b": 17.452, "c": 4.185}, "sites": [["Pr", "4i", 0, 0.3581, 0], ["Ni", "4j", 0, 0.0719, 0.5], ["Ga", "2a", 0, 0, 0], ["Ga", "2c", 0.5, 0, 0.5], ["Ga", "4j", 0, 0.209, 0.5]], "relaxed_in": "r²SCAN", "starting_structure": "a calculated one from the Materials Project"}, "values": {"unscreened_plasma_energy_of_free_electrons_eV": 4.44, "least_unscreened_plasma_energy_over_polarisations_eV": 2.34, "polarisation_of_plasmon_and_onset": "along c", "lowest_plasmon_eV": 13.51, "interband_onset_eV": null, "reflectance_percent": {"450 nm": 38, "550 nm": 45, "633 nm": 48, "650 nm": 50}, "permittivity_at_633_nm": {"ε1": -2.0, "ε2": 13}, "dip_in_reflectance": {"wavelength_nm": 420, "reflectance_percent": 36}, "interband_ε2": {"0.5 eV": 39, "0.75 eV": 30, "1 eV": 26, "1.25 eV": 22, "1.5 eV": 19, "2 eV": 12, "3 eV": 9.4, "5 eV": 9.9}, "plasmonic_quality_−ε1/ε2_at_633_nm": 0.15, "colour_CIELAB": {"L*": 73, "a*": -1, "b*": 7, "C*": 7}, "sunlight_absorbed_by_an_opaque_piece_percent": 44, "daylight_through_a_10_nm_film_percent": 36, "width_of_hyperbolic_range_eV": 0.0, "absorption_of_a_small_sphere_in_water_um2_per_um3": {"400 to 700 nm": 20, "700 to 1350 nm": 7.0}, "mean_interband_ε2_from_800_to_2500_nm": 26}, "ground_state": {"method": "r²SCAN", "program": "our DFT code", "energy_above_hull_meV_per_atom": 0, "magnetic_order_without_4f_moments": "none"}, "notes_on_the_results": {"notes": ["The free electrons' plasma energy is 4.44 eV (5.0 along a, 2.3 along b and 5.3 along c). The plasmon is given for light polarised along c, where the crystal conducts best. That polarisation's ε₁ first rises through zero at 2.02 eV, but with an ε₂ of 8.8 that is too damped to count as a plasmon. The lowest zero that is sharp, or has little loss, is the plasmon at 13.51 eV.", "Up to 8 eV, the mean ε₂ of the transitions between bands has a local peak of 11 at 4.1 eV. For light polarised along c, the ε₂ of the transitions between bands is already over 1 at 0.3 eV, the lowest energy that is looked at, so no onset is given. A clear window, in which it stays under 1 just above the plasmon, is looked for only where the plasmon lies under 5 eV.", "At 633 nm, by axis, ε is −0.72 + 9.9i along a, −4.2 + 20i along b and −1.0 + 9.0i along c. Depending on the polarisation, it reflects 44% along a, 58% along b and 43% along c, a contrast of 15 points.", "The absorption of a small sphere of it in water has no strong, clear peak between 0.5 and 5 eV, but rises to 49 μm² per μm³ by 5 eV. The sphere's plasmon needs ε₁ near −3.5 and a small ε₂.", "From 4.18 eV to 5.13 eV, ε₁ is negative for one polarisation and positive for another, and that is the widest of several such stretches. But to count as hyperbolic it has to be larger in size than ε₂ in both, and no such range is 0.05 eV wide. Within that stretch it comes nearest at 5.00 eV, where ε is −0.66 + 11i along a, −1.3 + 9.8i along b and 0.55 + 9.0i along c.", "The remaining notes are on the crystal's structure and ground state.", "Learned potentials relaxed some other structures of this formula and put them higher, and DFT didn't calculate them, so one may still be lower."]}, "run_times": {"this_property": ["Our DFT code, r²SCAN single point with independent-particle optics (8 atoms, 432 k-points, 65 empty bands): 17 min on 4 vCPUs (AMD EPYC)."]}}